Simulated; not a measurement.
{"formula": "RbTlCuBr6", "space_group": "P1", "property": "effective masses", "method": {"name": "r²SCAN+rVV10 without spin–orbit coupling or phonons, as the bare bands' conductivity masses, averaged over each edge's carriers at 300 K", "program": "The DFT code and BoltzTraP2 26.3.1"}, "notes": ["A carrier's mass is the harmonic mean over directions.", "The distance to the next band is the least at one k-point, among the states within 0.1 eV of the edge.", "Spin–orbit coupling on its heavy atoms can change the masses markedly.", "The moments are held in their order, which a real crystal may have lost at 300 K. Another order, even of nearly the same energy, can halve or double a heavy mass.", "Values are capped at 50 mₑ. A heavier mass is only rough, and the interpolation's noise can make it far too light.", "The remaining notes are on the crystal's structure and ground state.", "r²SCAN binds monovalent Cu in halides too weakly against divalent Cu and the metal, by 0.3 to 0.5 eV for each Cu atom in our tests against measurement. So it makes the real CuCl, CuBr and CuI unstable, and halides with less Cu too stable.", "Without a U, the gap in r²SCAN+rVV10 of a compound with moments on an open d shell can be several times too narrow.", "r²SCAN+rVV10 can choose the wrong magnetic order, or give one to a crystal that really has none."], "caution": "Some of these results are doubtful; see the notes after them.", "structure": {"cell": {"a": 6.719, "b": 6.748, "c": 7.083, "alpha": 94.91, "beta": 98.37, "gamma": 109.41}, "sites": [["Rb", "1a", 0, 0, 0], ["Tl", "1a", 0.6004, 0.3671, 0.4954], ["Cu", "1a", 0.2188, 0.6864, 0.5614], ["Br", "1a", 0.2722, 0.4694, 0.2897], ["Br", "1a", 0.3429, 0.0621, 0.6931], ["Br", "1a", 0.5179, 0.6443, 0.7731], ["Br", "1a", 0.5715, 0.0718, 0.2171], ["Br", "1a", 0.8999, 0.716, 0.37], ["Br", "1a", 0.9604, 0.4276, 0.7589]], "relaxed_in": "r²SCAN+rVV10", "starting_structure": "a calculated one from the Alexandria database"}, "values": {"electron_mass_mₑ": 16, "electron_masses_by_direction_mₑ": {"at 3° from b": 6.8, "at 4° from c": 31, "at 3° from the normal to the bc plane": "over 50"}, "electron_density_of_states_mass_mₑ": 8.8, "effective_density_of_conduction_states_at_300_K_per_cm3": 6.5e+20, "distance_to_the_next_conduction_band_of_its_spin_eV": 0.4, "hole_mass_mₑ": 9.9, "hole_masses_by_direction_mₑ": {"at 8° from b": 4.7, "at 18° from the normal to the bc plane": 17, "at 18° from c": 36}, "hole_density_of_states_mass_mₑ": 7.5, "effective_density_of_valence_states_at_300_K_per_cm3": 5.2e+20, "distance_to_the_next_valence_band_of_its_spin_eV": 0.15}, "ground_state": {"method": "r²SCAN+rVV10", "program": "dft", "energy_above_hull_meV_per_atom": 46, "magnetic_order": "antiferromagnetic"}, "notes_on_the_results": {"notes": ["Electrons: 6.82 mₑ at 3° from b, 30.9 at 4° from c and 180 at 3° from the normal to the bc plane, with a harmonic mean of 16.3. Their density-of-states mass, with all bands and valleys, is 8.78 mₑ. At the edge's own wavevector, the next band of its spin lies 0.91 eV higher. Among the states within 0.1 eV of the edge, that vertical distance falls to about 0.40 eV.", "HSE06 puts a band edge in another valley, so the masses may differ from these.", "The gap of these bands, 0.86 eV, is well under HSE06's, 2.03, but HSE06 can overstate the gaps of such compounds, so either may be the nearer.", "The magnetic cell is twice as large as the crystal's primitive cell. That folds the bands, so the next band can be the same one, brought from another wavevector."], "on_the_method": {"known_error": "We have no test on magnets or on bands as narrow as its electrons' and holes', whose masses depend strongly on the functional, and whose real carriers often hop as small polarons."}}, "run_times": {"this_property": ["r²SCAN+rVV10 single point with band energies, 4 runs (18 atoms, 72 k-points, spin-polarised): from 26 s (bands at 55 k-points) to 5.3 min (bands at 320 k-points) on 16 vCPUs, summing to 15 min.", "BoltzTraP2, band interpolation and Boltzmann transport (18 atoms, 16 bands, 207 irreducible k-points): 5 s on 4 vCPUs (Intel Xeon).", "Together these used 4.0 vCPU-hours."]}}